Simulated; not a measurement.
{"formula": "CaGa2O4", "space_group": "P2_1/c", "property": "point defect", "of": {"defect": "Ca vacancy", "site": ["Ca", "4e", -0.0009, 0.2127, 0.1297]}, "method": {"name": "r²SCAN supercell at one k-point, searched from several starting structures in PBEsol, corrected for its size, and set against HSE06's band edges", "program": "VASP 6.6.1, with our DFT code for the band edges and the permittivity, and pydefect 0.10.1 for the correction", "known_error": "This sort of defect wasn't checked systematically, but donors' levels deeper than 0.1 eV were 0.4 eV from measured ones on average, and anion vacancies' 0.6 eV, and localised holes were up to 0.8 eV too deep; formation energies were 0.5 eV off for Schottky and Frenkel pairs, nearly all in halides, and a like calculation of neutral oxygen vacancies was 0.8 eV off."}, "notes": ["At a charge of 0 or above, the vacancy's holes can bond the anions around it in many ways. So further starting structures brought those anions together, or moved one towards the empty site. The most promising new structures, if any, were also relaxed in r²SCAN, and count where it finds them clearly lower. A still lower one isn't ruled out.", "Each charge's spin was chosen at a k-point that splits degenerate levels, and in PBEsol unless another came close there, so a higher one may be the true one. Only the nearest neighbours are listed, so longer bonds may be left out. HSE06 often makes so wide a gap too narrow, by a few tenths of an eV or, in the widest, by over 2 eV, so levels may lie further from one edge or both than is given, and one just inside the true gap may be missed. The edges' error also passes into the formation energies of charged states, and of those with a shallow or localised carrier.", "The remaining notes are on the crystal's structure and ground state.", "The gap in r²SCAN is typically 20 to 30% too narrow, by our tests."], "caution": "Some of these results are doubtful; see the notes after them.", "values": {"host_band_gap_eV": 4.88, "stable_charges": null, "transition_levels": [{"charges": "+2/+1", "above_valence_band_eV": null, "below_conduction_band_eV": null}, {"charges": "+1/-1", "above_valence_band_eV": null, "below_conduction_band_eV": null}, {"charges": "-1/-2", "above_valence_band_eV": 2.05, "below_conduction_band_eV": 2.83, "kind": "hole localised at the defect"}], "formation_energy_with_fermi_level_at_valence_band_top_eV": {"+2": 2.87, "+1": null, "0": 5.27, "-1": 5.81, "-2": 7.86}, "formation_energy_with_fermi_level_in_mid_gap_eV": 2.98, "growth_for_these_energies": {"favours_the_defect": "most", "chemical_potentials_from_elements_at_0_K_eV": {"Ca": -5.62}, "in_equilibrium_with": ["O₂ gas at 1000 K and 1 bar", "solid CaGa₄O₇ from the Materials Project", "solid Ca₃Ga₄O₉ from the Materials Project"]}, "opposite_growth": {"chemical_potentials_from_elements_at_0_K_eV": {"Ca": -3.33}, "in_equilibrium_with": ["solid CaGa₄O₇ from the Materials Project", "solid Ca₃Ga₄O₉ from the Materials Project", "solid GaO from our own calculations"], "adds_to_formation_energy_eV": 2.29}, "unpaired_electrons": {"+2": 2, "-1": 1, "-2": 0}, "capture_of_a_carrier": {"charge_before": -1, "captures": "electron", "zero_phonon_line_eV": 2.83, "relaxation_energy_eV": 1.53, "mean_phonon_energy_meV": 51, "huang_rhys_factor": 30.1, "classical_barrier_to_nonradiative_capture_eV": 0.28, "emission_peak_if_radiative_eV": 1.31, "emission_width_at_300_K_eV": 0.75}}, "structure": {"cell": {"a": 7.967, "b": 8.807, "c": 10.588, "beta": 94.86}, "sites": [["Ca", "4e", -0.0009, 0.2127, 0.1297], ["Ca", "4e", 0.4615, 0.236, 0.1468], ["Ga", "4e", 0.1749, 0.554, 0.1392], ["Ga", "4e", 0.2356, 0.059, 0.3698], ["Ga", "4e", 0.2898, 0.6096, 0.6177], ["Ga", "4e", 0.3011, 0.0951, 0.8907], ["O", "4e", 0.029, 0.5285, 0.825], ["O", "4e", 0.1362, 0.7426, 0.0702], ["O", "4e", 0.2085, 0.0703, 0.044], ["O", "4e", 0.2317, 0.2454, 0.2856], ["O", "4e", 0.2753, 0.0848, 0.5411], ["O", "4e", 0.2752, 0.587, 0.303], ["O", "4e", 0.3723, 0.5633, 0.7819], ["O", "4e", 0.4871, 0.6639, 0.5525]], "relaxed_in": "r²SCAN", "starting_structure": "a measured one from the Crystallography Open Database"}, "ground_state": {"method": "r²SCAN", "program": "our DFT code", "energy_above_hull_meV_per_atom": 1, "magnetic_order": "none"}, "notes_on_the_results": {"notes": ["Charges from +4 to −2 were calculated, in a supercell of 112 atoms whose images lie 11.9 Å apart. There, at one mean-value k-point, away from Γ, VASP relaxed 60 defect structures with PBEsol, and then, with r²SCAN, the best at each charge that the defect held. A relaxation stops, often at its first step in the second functional, once it is predicted to gain under 4 meV more in the first or 8 meV in the second, and that gain is counted. One that runs out of steps may have up to 50 meV left. The size correction (after Kumagai and Oba) uses a static permittivity of 9.2 to 11.5 by axis. Of two sites it is on the one that is lowest at a charge of −2, by 0.03 eV in PBEsol. Its other charges were started only there, and on another site its levels may differ.", "Aligned by the mean electrostatic potential, HSE06's valence-band top lies 0.77 eV below r²SCAN's, and its conduction-band bottom 0.35 eV above r²SCAN's, whose gap is 3.76 eV with the supercell's settings. Unless it is said below, a deep level stays put while those edges move, so its depth changes by that edge's shift.", "The level (+1/−1) isn't given: a further electron may well be held like the one before it, but this method can't show how deeply. Whatever that state's energy, the charges +2 and 0 cross 1.20 eV above the valence-band top and 3.68 eV below the conduction-band bottom. At the level (−1/−2) the hole is localised on a pair of O that were 2.85 Å apart. Its energy is taken from the orbital that it empties, in the distorted cell with that orbital filled, since r²SCAN would spread it out, and moves with the valence-band top from r²SCAN to HSE06.", "At a charge of −2, its 5 nearest O (at first 2.33 to 2.60 Å away) move by 0.1 to 0.4 Å outwards. At a charge of +2, with two unpaired electrons and 98% of the atoms' spin on two O, one Ga atom nearby moves 1.3 Å away from the site, and then has 4 O at 1.79 to 2.00 Å, while 3 other Ga atoms move 0.8 to 0.9 Å away from the site, and two O have formed a bond of 1.23 Å. At a charge of −1 the defect has the localised hole. It is shared by two O, which close from 2.85 to 2.39 Å and hold 64% and 26% of its orbital.", "At a charge of 0 it or the atoms near it can rearrange, but the best such structure that was found misses being stable by 0.44 eV where it comes nearest: one O atom nearby moves 1.0 Å away from the site, and then has 1 O at 1.52 Å, while 2 other O atoms move 0.5 to 0.6 Å.", "These energies put the crystal 1 meV per atom above its competing phases of other formulas, which is within the functional's error, so it is taken as level with them, which narrows the chemical potentials' range or fixes them.", "At a charge of −1 the defect can capture an electron from the conduction-band bottom, which frees 2.83 eV. The atoms then move, by 4.4 amu^½ Å in mass-weighted distance, and give 1.53 eV to phonons, so the emission peaks at 1.31 eV. Of that relaxation, 0.35 eV is the correction for the cell's size, mostly for the ions' polarisation beyond it. The motion and its forces are only those within the cell. By the forces that set off that motion, the phonons' mean energy is 51 meV, and so the Huang–Rhys factor is 30. That makes the band 0.65 eV wide at half its height in the cold, and 0.75 eV at 300 K. The two states' parabolas cross 0.28 eV up, which is the classical barrier to capture without light. Any error in HSE06's gap passes into these energies. Stiff modes rule the phonons' mean energy, so the Huang–Rhys factor is a lower bound. In our tests in GaN, this method's emission peaks were 0.15 to 0.9 eV too low.", "These further numbers aren't settled. States at a charge of +3 and +1 aren't counted, since this method can't put a further, loosely held hole on the same footing as the trapped first one. If they are counted, then by r²SCAN's own states, at +4, +3, +2, +1, 0, −1 and −2, without the trapped one, the metastable (+2/+1) lies 0.63 eV above the valence-band top, (+3/+1) lies 0.73 eV above the valence-band top and (+1/−2) lies 1.45 eV above the valence-band top. A carrier in a wide orbital is counted from its band edge there, and moves with it from r²SCAN to HSE06. The energy of so spread a hole depends on the cell. At its one k-point, the perfect crystal's highest filled level lies 0.03 eV below the valence-band top.", "There is only a bound on the energy at a charge of +1, so the levels on either side aren't settled. With the Fermi level at the valence-band top, Ga on Ca's site and a distant vacancy of Ga together cost 3.2 eV less, so there this vacancy may turn into such a pair. By this method a hole also traps itself in the perfect crystal, by 1.22 eV, so no more than the rest of its depth binds it to the defect.", "These numbers aren't settled, and are only for information. The charges that came out stable are +2, −1 and −2. With the Fermi level at the valence-band top, the formation energy came out at 7.56 eV or less at a charge of +1. A bound isn't a run's energy, but that of the next charge with a weakly bound carrier added. Counted from the valence-band top, the runs put the level (+2/−1) at 0.98 eV.", "O₂ is taken as no richer than at 1000 K and 1 bar, and all else is at 0 K. With the Fermi level less than 0.95 eV below the conduction-band bottom its energy is below zero, so it would form until it had pushed the Fermi level back.", "Another form of this crystal is 3 meV per atom lower, so this one may be unstable to a distortion that this supercell can't hold."]}, "run_times": {"this_property": ["Our DFT code, r²SCAN single point (56 atoms, 18 k-points): 14 s on 16 vCPUs (AMD EPYC).", "Our DFT code, HSE06 single point (56 atoms, 8 k-points): 2.6 min on 32 vCPUs (AMD EPYC).", "Our DFT code, r²SCAN single point with band energies (56 atoms, 36 k-points, bands at 4 k-points): 22 s on 16 vCPUs (AMD EPYC).", "Our DFT code, r²SCAN DFPT Γ-point phonons, permittivity and Born charges with their ground state (56 atoms, 18 k-points, further k-points of its own for the field's response): 12 min on 16 vCPUs (AMD EPYC).", "pydefect, finite-size charge corrections, 64 runs: 2 to 7 s each on 4 vCPUs, summing to 2.7 min.", "Its runs, timed or not, include those on the perfect crystal, and any on an element, but not those behind its hull of competing phases."]}}